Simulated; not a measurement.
{"property": "hyperfine couplings of a paramagnetic defect, as ESR and ENDOR would see them", "host": "wurtzite GaN", "formula": "GaN", "defect": "Li on a site of Ga next to Si on a site of Ga", "symbol": "Li_Ga–Si_Ga", "charge": 0, "spin_S": "1/2", "method": "Every coupling is calculated by DFT, and not measured, in the plane-wave PAW program VASP 6.6.1 (a patched build), with the tensors as in Szász, Hornos, Marsman and Gali (Phys. Rev. B 88, 075202). Each is under its method's name: the screened hybrid HSE06; DD-PBE0, an unscreened hybrid with a share of 1/ε∞ = 0.184 of exact exchange (with ε∞ from r²SCAN in our DFT code); the meta-GGA r²SCAN; or the GGA PBEsol. With less exact exchange a trapped carrier tends to spread further. The cell has 156 sites, on r²SCAN's lattice from our DFT code, with the Γ point alone, a cutoff of 435 eV and the PAW files Ga_d_GW, Li_sv_GW, N and Si_GW. The starting structure and the spin came from an earlier search over sites, shapes and spins, in r²SCAN and HSE06 in our DFT code. HSE06 relaxed it at that spin, aiming at forces under 0.05 eV/Å. Each method was then made self-consistent at that one structure and spin, from HSE06's orbitals. To show the one k-point's error, which is probably smaller in the hybrids, PBEsol was also run on a 2×2×2 Monkhorst–Pack mesh. The contact term includes VASP's perturbative term for the core's polarisation at N, which VASP finds with a GGA's potential in every method. It leaves out the frozen core's polarisation at Ga and Si. The calculation is scalar-relativistic, with no spin–orbit coupling, and so has no g shift and no orbital term. It has no vibrations either. Nuclear spins, moments and abundances are from EasySpin's table, after Stone (IAEA INDC(NDS)-0658 and 0650).", "lab_check": "For nuclei other than transition-metal guests' own, the method passed its check against 73 measured couplings of 45 centres: HSE06's median error in a coupling's size was 7%, with 65 within 30%. DD-PBE0's was 7%, r²SCAN's 10% and PBEsol's 19%. HSE06's median error in 16 measured quadrupole couplings' sizes was 8%, and 58 of 71 centres had the point group of their source's model. Signs weren't checked, and many of the measured values were read from abstracts or from others' tables. Another 8 measured centres have no finished calculation.", "known_error": "In tests in HSE06 on a few centres, the largest coupling of the atom with the most spin changed by up to 7% in a cell twice as large (5 centres, in SiC, AlN, Si₃N₄ and HfO₂), by up to 3% with a higher cutoff and finer grids (9 centres), and by under 1% when relaxed further (10). In the first two of those tests, weaker couplings changed by up to 11% and 6%. All of those were at the Γ point. For five more centres in smaller cells of InGaZnO₄, In₂O₃ and ZnO, three of them at a mean-value point, the higher cutoff and finer grids changed none by over 4%. In narrower gaps the spin reaches further, and the errors are larger: for Se⁺ in Si, in PBEsol, 512 sites on a mesh changed the nearest Si's coupling by about 20%, and a weaker one by over a factor of two. Each PAW file was tested on a few small radicals or free ions, against all-electron X2C in PySCF in the same functional, with the coupling's operator by our own code. Each isotope below has VASP's error in a for the worst test with s-like spin, and for the worst with pure p or d spin, whose a comes from polarisation alone, where there was such a test. Those errors are percentages of the all-electron HSE06 value, and a positive one lies on the side away from zero. With p or d spin, much of r²SCAN's and PBEsol's difference from HSE06 in a is this error in the core's treatment, so b and the atoms' spins compare the functionals more fairly. The field gradients weren't tested in that way. Quadrupole couplings of B, Zn, Ga, Ge and In may be somewhat off. Searching 61 defects again, with three times the random moves, found a lower state at 7 of their 183 stable charges (4%).", "definitions": "Couplings are for H = S·A·I, with the state's whole spin S, and include the sign of the isotope's magnetic moment. The isotropic part a is the contact term. The axial part b is half of the dipolar principal value of largest size, so an axial tensor has a + 2b along its axis and a − b across it. At g = 2, 28.0 MHz splits a line by 1 mT. Vzz is the electric field gradient's principal value of largest size, and η is |Vxx − Vyy|/|Vzz|. In the methods other than HSE06, b and Vzz are from the principal values whose axes lie nearest to HSE06's. An atom's spin is the net spin, in electrons, of all the space that is nearer to it than to any other atom, so a vacancy's is shared among its neighbours. The parts by angular momentum are those within its PAW sphere, which misses much of a diffuse orbital and can take in some of a neighbour's. Places are in Å from the defect's middle. They and the axes are in the Cartesian frame of the primitive cell below. A small v is a vacancy.", "notes": ["The quadrupole coupling of Li may be somewhat too large. "], "structure_in_HSE06": {"in_words": "One Li lies on a 4-fold site of Ga, with 4 N at 1.95 to 2.47 Å. One Si lies on a 4-fold site of Ga, with 4 N at 1.73 to 1.79 Å. Those two atoms are 2.95 Å apart.", "atoms_as_element_x_y_z_spin": ["Li 0.80 0.46 1.15 0.02", "Si -0.80 -0.46 -1.15 0.00", "N -0.88 -0.51 0.57 0.00", "N 0.67 0.39 -1.75 0.00", "N -2.24 0.40 -1.78 0.00", "N -0.78 -2.14 -1.78 0.00", "N 2.46 -0.49 0.79 0.02", "N 0.81 2.38 0.79 0.02", "N 0.83 0.48 3.62 0.79"]}, "spin_on_all_atoms_by_element": {"HSE06": {"Ga": -0.02, "Li": 0.02, "N": 1.0, "Si": 0.0}, "DD-PBE0": {"Ga": -0.01, "Li": 0.02, "N": 1.0, "Si": 0.0}, "r²SCAN": {"Ga": -0.02, "Li": 0.02, "N": 1.01, "Si": 0.0}, "PBEsol": {"Ga": 0.0, "Li": 0.02, "N": 0.98, "Si": 0.0}, "PBEsol on the mesh": {"Ga": 0.01, "Li": 0.02, "N": 0.98, "Si": 0.0}}, "isotopes": {"⁷Li": {"I": "3/2", "γ/2π_MHz/T": 16.548, "Q_barn": -0.04, "natural_abundance_percent": 92.41, "tests_on_radicals": {"with s-like spin": {"all_electron_a_in_HSE06_MHz": 385, "VASP's_error_percent": {"HSE06": -5, "r²SCAN": -7, "PBEsol": -4}}}}, "²⁹Si": {"I": "1/2", "γ/2π_MHz/T": -8.465, "natural_abundance_percent": 4.6832, "tests_on_radicals": {"with s-like spin": {"all_electron_a_in_HSE06_MHz": -416, "VASP's_error_percent": {"HSE06": 1, "r²SCAN": -5, "PBEsol": 2}}, "with pure p spin": {"all_electron_a_in_HSE06_MHz": -145, "VASP's_error_percent": {"HSE06": 3, "r²SCAN": -15, "PBEsol": 8}}, "VASP's_error_in_b_in_HSE06_percent": -1}}, "¹⁴N": {"I": "1", "γ/2π_MHz/T": 3.078, "Q_barn": 0.02044, "natural_abundance_percent": 99.632, "tests_on_radicals": {"with s-like spin": {"all_electron_a_in_HSE06_MHz": 127, "VASP's_error_percent": {"HSE06": 2, "r²SCAN": 13, "PBEsol": 5}}, "with pure p spin": {"all_electron_a_in_HSE06_MHz": 26.2, "VASP's_error_percent": {"HSE06": 6, "r²SCAN": 67, "PBEsol": 22}}, "VASP's_error_in_b_in_HSE06_percent": 3}}, "⁶⁹Ga": {"I": "3/2", "γ/2π_MHz/T": 10.248, "Q_barn": 0.171, "natural_abundance_percent": 60.108, "tests_on_radicals": {"with s-like spin": {"all_electron_a_in_HSE06_MHz": 1783, "VASP's_error_percent": {"HSE06": -1, "r²SCAN": -3, "PBEsol": 0}}, "with pure p spin": {"all_electron_a_in_HSE06_MHz": -310, "VASP's_error_percent": {"HSE06": 22, "r²SCAN": 31, "PBEsol": 5}}, "VASP's_error_in_b_in_HSE06_percent": -2}}}, "about_the_shells": "No symmetry was imposed on the runs. The approximate point group has those of the crystal's operations that keep the nearby atoms within 0.07 Å (0.2 Å in a flexible network, if its bonds match), and the main spins and their couplings within 15%, in HSE06 or on a mesh if one was run. Spins and tensors are averaged over it, since the supercell and its k-point often have less symmetry than the defect. Where they split like nuclei by more than that, the group found is too low. A shell is the nuclei of one element that lie about as far from the defect's middle and whose principal values match within about 5% of the largest, by symmetry or by chance. Its values are their mean, and its place, neighbours and axis are those of one of them. Only the defect's own atoms, those with the most spin and the most strongly coupled are given, and none that lies nearly as close to the defect's image in the next cell. The values are for one frozen structure, whose spin can be gathered on fewer atoms than ESR finds. A real centre that hops or tunnels between like distortions shows their average, and one on another of the host's sites may differ.", "approximate_point_group": "Cs", "shells": [{"nucleus": "⁷Li", "count": 1, "role": "the defect's own", "place_Å": "0.80 0.46 1.15", "from_the_nearest_atom_with_the_most_spin_Å": 2.47, "neighbours": "3 N at 1.95 to 2.02 Å", "spin_on_each_atom": {"HSE06": 0.02, "DD-PBE0": 0.019, "r²SCAN": 0.016, "PBEsol": 0.017, "PBEsol on the mesh": 0.018}, "spin_in_its_sphere_in_HSE06": {"s": -0.001, "p": 0.001}, "isotropic_a_MHz": {"HSE06": -5.92, "DD-PBE0": -6.2, "PBEsol": -2.65, "PBEsol on the mesh": -3.04}, "axial_b_MHz": {"HSE06": 2.43, "DD-PBE0": 2.3, "r²SCAN": 2.09, "PBEsol": 1.47, "PBEsol on the mesh": 1.56}, "principal_values_in_HSE06_MHz": [-8.47, -8.23, -1.05], "axis_of_b_in_HSE06": "-0.03 -0.02 1.00", "quadrupole_coupling_eQVzz/h_MHz": {"HSE06": -0.38, "DD-PBE0": -0.37, "r²SCAN": -0.39, "PBEsol": -0.32, "PBEsol on the mesh": -0.32}, "η_in_HSE06": 0.3}, {"nucleus": "²⁹Si", "count": 1, "role": "the defect's own", "place_Å": "-0.80 -0.46 -1.15", "from_the_nearest_atom_with_the_most_spin_Å": 5.13, "neighbours": "4 N at 1.73 to 1.79 Å", "spin_on_each_atom": {"HSE06": 0.0, "DD-PBE0": 0.0, "r²SCAN": 0.0, "PBEsol": 0.0, "PBEsol on the mesh": 0.0}, "isotropic_a_MHz": {"HSE06": -0.19, "DD-PBE0": -0.21, "r²SCAN": -0.11, "PBEsol": 0.06, "PBEsol on the mesh": 0.03}, "axial_b_MHz": {"HSE06": -0.15, "DD-PBE0": -0.15, "r²SCAN": -0.16, "PBEsol": -0.15, "PBEsol on the mesh": -0.16}, "principal_values_in_HSE06_MHz": [-0.49, -0.09, 0.01], "axis_of_b_in_HSE06": "0.03 0.02 1.00"}, {"nucleus": "¹⁴N", "count": 1, "role": "the one with the most spin in HSE06", "place_Å": "0.83 0.48 3.62", "neighbours": "3 Ga at 1.94 Å", "spin_on_each_atom": {"HSE06": 0.794, "DD-PBE0": 0.758, "r²SCAN": 0.716, "PBEsol": 0.538, "PBEsol on the mesh": 0.567}, "spin_in_its_sphere_in_HSE06": {"s": 0.021, "p": 0.519}, "isotropic_a_MHz": {"HSE06": 29.4, "DD-PBE0": 26.4, "r²SCAN": 50.2, "PBEsol": 16.9, "PBEsol on the mesh": 18.1}, "core's_part_of_a_in_HSE06_MHz": -37.1, "axial_b_MHz": {"HSE06": 36.6, "DD-PBE0": 35.3, "r²SCAN": 33.8, "PBEsol": 24.7, "PBEsol on the mesh": 26.0}, "principal_values_in_HSE06_MHz": [103, -7.2, -7.2], "axis_of_b_in_HSE06": "-0.02 -0.01 1.00", "quadrupole_coupling_eQVzz/h_MHz": {"HSE06": 4.39, "DD-PBE0": 4.11, "r²SCAN": 3.69, "PBEsol": 2.13, "PBEsol on the mesh": 2.39}, "η_in_HSE06": 0.01}, {"nucleus": "⁶⁹Ga", "count": 1, "place_Å": "-0.82 -0.47 4.02", "from_the_nearest_atom_with_the_most_spin_Å": 1.94, "neighbours": "4 N at 1.93 to 1.95 Å", "spin_on_each_atom": {"HSE06": -0.004, "DD-PBE0": -0.004, "r²SCAN": -0.005, "PBEsol": 0.0, "PBEsol on the mesh": 0.0}, "spin_in_its_sphere_in_HSE06": {"s": -0.005, "p": -0.01, "d": 0.009}, "isotropic_a_MHz": {"HSE06": -95.3, "DD-PBE0": -90.7, "r²SCAN": -95.0, "PBEsol": -67.7, "PBEsol on the mesh": -69.5}, "axial_b_MHz": {"HSE06": -0.83, "DD-PBE0": -1.05, "r²SCAN": -0.77, "PBEsol": -1.73, "PBEsol on the mesh": -1.84}, "principal_values_in_HSE06_MHz": [-96.9, -94.9, -94.0], "axis_of_b_in_HSE06": "-0.50 0.87 0.00", "quadrupole_coupling_eQVzz/h_MHz": {"HSE06": 14.1, "DD-PBE0": 13.7, "r²SCAN": 12.9, "PBEsol": 11.5, "PBEsol on the mesh": 11.8}, "η_in_HSE06": 0.07}, {"nucleus": "⁶⁹Ga", "count": 2, "place_Å": "2.47 -0.48 4.02", "from_the_nearest_atom_with_the_most_spin_Å": 1.94, "neighbours": "4 N at 1.93 to 1.96 Å", "spin_on_each_atom": {"HSE06": -0.006, "DD-PBE0": -0.006, "r²SCAN": -0.007, "PBEsol": -0.003, "PBEsol on the mesh": -0.003}, "spin_in_its_sphere_in_HSE06": {"s": -0.005, "p": -0.011, "d": 0.008}, "isotropic_a_MHz": {"HSE06": -94.3, "DD-PBE0": -89.7, "r²SCAN": -93.3, "PBEsol": -68.7, "PBEsol on the mesh": -69.9}, "axial_b_MHz": {"HSE06": 0.41, "DD-PBE0": 0.7, "r²SCAN": 1.05, "PBEsol": 1.83, "PBEsol on the mesh": 1.71}, "principal_values_in_HSE06_MHz": [-95.0, -94.5, -93.5], "axis_of_b_in_HSE06": "0.09 -0.05 0.99", "quadrupole_coupling_eQVzz/h_MHz": {"HSE06": 15.3, "DD-PBE0": 15.0, "r²SCAN": 14.5, "PBEsol": 13.4, "PBEsol on the mesh": 13.5}, "η_in_HSE06": 0.3}, {"nucleus": "¹⁴N", "count": 2, "place_Å": "2.41 -0.45 5.98", "from_the_nearest_atom_with_the_most_spin_Å": 2.99, "neighbours": "4 Ga at 1.95 to 1.96 Å", "spin_on_each_atom": {"HSE06": 0.043, "DD-PBE0": 0.046, "r²SCAN": 0.049, "PBEsol": 0.051, "PBEsol on the mesh": 0.05}, "spin_in_its_sphere_in_HSE06": {"s": 0.002, "p": 0.033}, "isotropic_a_MHz": {"HSE06": 4.16, "DD-PBE0": 3.75, "r²SCAN": 4.8, "PBEsol": 2.96, "PBEsol on the mesh": 3.01}, "core's_part_of_a_in_HSE06_MHz": -2.38, "axial_b_MHz": {"HSE06": 2.49, "DD-PBE0": 2.63, "r²SCAN": 2.77, "PBEsol": 2.71, "PBEsol on the mesh": 2.66}, "principal_values_in_HSE06_MHz": [9.14, 1.69, 1.66], "axis_of_b_in_HSE06": "0.40 -0.24 0.88", "quadrupole_coupling_eQVzz/h_MHz": {"HSE06": 0.21, "DD-PBE0": 0.23, "r²SCAN": 0.24, "PBEsol": 0.26, "PBEsol on the mesh": 0.23}, "η_in_HSE06": 0.29}, {"nucleus": "¹⁴N", "count": 1, "place_Å": "-0.78 -0.45 5.97", "from_the_nearest_atom_with_the_most_spin_Å": 3.0, "neighbours": "4 Ga at 1.95 Å", "spin_on_each_atom": {"HSE06": 0.044, "DD-PBE0": 0.046, "r²SCAN": 0.049, "PBEsol": 0.051, "PBEsol on the mesh": 0.051}, "spin_in_its_sphere_in_HSE06": {"s": 0.002, "p": 0.033}, "isotropic_a_MHz": {"HSE06": 3.92, "DD-PBE0": 3.47, "r²SCAN": 4.54, "PBEsol": 2.7, "PBEsol on the mesh": 2.92}, "core's_part_of_a_in_HSE06_MHz": -2.4, "axial_b_MHz": {"HSE06": 2.51, "DD-PBE0": 2.65, "r²SCAN": 2.8, "PBEsol": 2.75, "PBEsol on the mesh": 2.72}, "principal_values_in_HSE06_MHz": [8.94, 1.44, 1.4], "axis_of_b_in_HSE06": "-0.42 -0.24 0.87", "quadrupole_coupling_eQVzz/h_MHz": {"HSE06": 0.28, "DD-PBE0": 0.3, "r²SCAN": 0.3, "PBEsol": 0.28, "PBEsol on the mesh": 0.27}, "η_in_HSE06": 0.29}, {"nucleus": "⁶⁹Ga", "count": 2, "place_Å": "-0.78 3.23 6.61", "from_the_nearest_atom_with_the_most_spin_Å": 4.37, "neighbours": "4 N at 1.95 Å", "spin_on_each_atom": {"HSE06": 0.001, "DD-PBE0": 0.001, "r²SCAN": 0.001, "PBEsol": 0.001, "PBEsol on the mesh": 0.001}, "spin_in_its_sphere_in_HSE06": {"d": 0.001}, "isotropic_a_MHz": {"HSE06": -6.84, "DD-PBE0": -7.33, "r²SCAN": -9.74, "PBEsol": -8.94, "PBEsol on the mesh": -7.22}, "axial_b_MHz": {"HSE06": 0.81, "DD-PBE0": 0.89, "r²SCAN": 0.89, "PBEsol": 0.99, "PBEsol on the mesh": 1.02}, "principal_values_in_HSE06_MHz": [-7.81, -7.49, -5.21], "axis_of_b_in_HSE06": "0.89 -0.38 -0.24", "quadrupole_coupling_eQVzz/h_MHz": {"HSE06": 2.0, "DD-PBE0": 2.03, "r²SCAN": 2.18, "PBEsol": 2.37, "PBEsol on the mesh": 2.29}, "η_in_HSE06": 0.75}], "agreement_between_methods": {"about": "Each is against HSE06. The overlap is 1 − Σ|s − s′|/Σ(|s| + |s′|) over all atoms, and is 1 where their spins are the same. The counts and the mean are over the shells above that have a principal value of 5 MHz or more in HSE06, and the mean is of the changes' sizes, in the principal value whose axis lies nearest to that of HSE06's largest.", "DD-PBE0": {"overlap_of_the_atoms'_spins": 0.97, "shells_with_the_same_sign_of_a": "7 of 7", "same_strongest_shell": true, "mean_change_in_the_largest_principal_value_percent": 4}, "r²SCAN": {"overlap_of_the_atoms'_spins": 0.92, "shells_with_the_same_sign_of_a": "6 of 6", "same_strongest_shell": true, "mean_change_in_the_largest_principal_value_percent": 14}, "PBEsol": {"overlap_of_the_atoms'_spins": 0.75, "shells_with_the_same_sign_of_a": "7 of 7", "same_strongest_shell": false, "mean_change_in_the_largest_principal_value_percent": 26}}, "host_crystal": {"space_group": "P6_3mc", "primitive_cell_Å": ["3.1839 0.0000 0.0000", "-1.5920 2.7574 0.0000", "0.0000 0.0000 5.1846"], "supercell_matrix": [[3, -1, 1], [-2, -3, 2], [1, -2, -2]], "nearest_image_Å": 12.6}, "run_times": ["a rough start in PBEsol or PBEsol+U, an HSE06 relaxation, and the couplings in HSE06 and then in the three other methods, and in PBEsol on a mesh, in VASP (156 atoms): 7,748 s on 32 vCPUs (AMD EPYC)."]}